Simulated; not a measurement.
{"material": "amorphous Zn₀.₇Ti₀.₃O₁.₁₁N₀.₁₂ on monolayer MoTe₂", "family": "amorphous insulators on monolayer channels", "design": {"channel": "MoTe2", "host": "Zn", "guest": "Ti", "share": 0.3, "nitrogen": 0.1}, "what": "one periodic stack of amorphous Zn₀.₇Ti₀.₃O₁.₁₁N₀.₁₂ and monolayer MoTe₂, with two interfaces", "formula": "Mo12Ti23Zn54H8N10O89Te24", "method": "A stack is periodic, with one perfect trigonal prismatic sheet of 12 formula units between the two faces of a film of the insulator. The film was melted and quenched alone by the learned potential PET-MAD, with every mass set to 25 u, and four hydrogens on each face, which extra anions balance (two H₂O in an oxide). Restraints kept it within 21 Å, the anions apart, and each hydrogen on an anion near its face. That potential, with D3's dispersion, laid the sheet on the film and set the stack's height. Then r²SCAN+rVV10 relaxed its atoms for up to about eight steps at Γ, and r²SCAN at one other k-point lined up the sheet and the film's middle by the potentials at their atoms. The insulator's edges are medians over 6 cells of the glass alone, which PET-MAD quenched and r²SCAN relaxed. They are from PBE0 with 1/ε∞ of exact exchange, in one snapshot of PET-MAD's zero-point and 300 K vibrations. The sheet is cut from the 2H crystal, as r²SCAN+rVV10 relaxes that. Its edges are the free sheet's in HSE06, each moved as spin–orbit coupling moves r²SCAN's. The code is our DFT code, but for the crystal, the spin–orbit shifts and the glass's ε∞, which are VASP's.", "check_against_measurements": {"summary": "This method failed its check, against 20 barriers for holes by photoemission on MoS₂ and WS₂ of one or more layers. A change of insulator was 1.31 eV off (root mean square), where 0.5 was allowed and predicting no change gives 1.28. The values were 1.0 eV off, and the worst, one each of TiO₂ and ZnO, 2.5 eV. Three changes of channel on silica were 0.95 eV off, against 0.57. Six conduction edges by internal photoemission were from 0.4 eV too low to 1.4 eV too high. These figures are from before hydrogen was tethered to the anions in the melt. The channel's gap, which the barrier for electrons subtracts, is unchecked, as are the density, the permittivity and the bonds.", "properties": {}}, "caveats": ["The barriers rest on the dipoles of the film's faces, which the potential and the assumed amount of hydrogen set, and the standard errors leave that out. The potential feels no long-range field, and nothing keeps a film unpolarised. So a stack's barriers are for the film's middle, between faces whose own can differ by 2 eV. An insulator that is grown on a sheet may meet it quite differently, and its screening of the sheet's gap isn't included.", "A stack has a gap if r²SCAN gives it over 0.3 eV at its one k-point. The others are averaged in, and the mean is unsound if they are the majority.", "By our own rule, a cell is partly crystallised if its cations' strongest Bragg peak is over half a perfect crystal's. Glassy ones have 0.15 to 0.4 of it, and some lie between.", "The hybrid's gaps of these glasses can miss those of real films by about 2 eV either way. Silica's is 9.9 eV against a measured 8.9 (Afanas'ev and Stesmans, 2000).", "The quick quench leaves defects in some films, such as molecules of water, or silicon with under four anions."], "this_stack": {"electron_barrier_ev": 0.909, "hole_barrier_ev": 1.667, "r2scan_gap_at_one_k_point_ev": 1.501}, "mean_of_all_stacks": {"electron_barrier_ev": 0.998, "hole_barrier_ev": 1.577, "percent_with_a_gap": 100.0}, "partly_crystallised": false, "strongest_bragg_peak_of_the_cations": 0.219, "closest_pair_across_without_hydrogen": {"atoms": "Te–O", "angstrom": 2.93}, "hydrogens_on_no_anion": 0, "oxygens_with_two_or_more_hydrogens": 2, "quench_ps": 15.9, "structure_from_learned_potential": {"lattice_angstrom": [[12.271, 0.0, 0.0], [-6.135, 10.627, 0.0], [0.0, 0.0, 25.987]], "sites_fractional": [["Mo", 0.1581, 0.6603, 0.0649], ["Te", 0.8285, 0.3313, 0.9967], ["Te", 0.8264, 0.3294, 0.1332], ["Mo", 0.3244, 0.9912, 0.062], ["Te", 0.9919, 0.6603, 0.9949], ["Te", 0.9919, 0.6621, 0.1342], ["Mo", 0.1595, 0.1618, 0.064], ["Te", 0.8238, 0.8275, 0.9954], ["Te", 0.8264, 0.8277, 0.1345], ["Mo", 0.325, 0.4936, 0.0656], ["Te", 0.9912, 0.1603, 0.9963], ["Te", 0.9935, 0.1603, 0.1347], ["Mo", 0.4918, 0.8276, 0.0646], ["Te", 0.1579, 0.4923, 0.9969], ["Te", 0.1585, 0.4947, 0.1351], ["Mo", 0.4897, 0.3273, 0.0639], ["Te", 0.1573, 0.9938, 0.9939], ["Te", 0.1603, 0.9937, 0.1309], ["Mo", 0.6588, 0.6627, 0.0656], ["Te", 0.3246, 0.3287, 0.9946], ["Te", 0.3251, 0.3268, 0.1344], ["Mo", 0.8262, 0.9941, 0.0655], ["Te", 0.4905, 0.659, 0.9959], ["Te", 0.4925, 0.6619, 0.1344], ["Mo", 0.6595, 0.1623, 0.0641], ["Te", 0.3245, 0.8235, 0.994], ["Te", 0.3252, 0.8279, 0.1333], ["Mo", 0.826, 0.4965, 0.0651], ["Te", 0.4929, 0.1618, 0.9942], ["Te", 0.4874, 0.1576, 0.1306], ["Mo", 0.9907, 0.8268, 0.0638], ["Te", 0.6579, 0.496, 0.9971], ["Te", 0.657, 0.4931, 0.1336], ["Mo", 0.9931, 0.3272, 0.0658], ["Te", 0.6605, 0.9952, 0.9958], ["Te", 0.6589, 0.9958, 0.1337], ["Zn", 0.7291, 0.7834, 0.6892], ["Ti", 0.2128, 0.9771, 0.4022], ["O", 0.621, 0.8614, 0.6913], ["Zn", 0.2105, 0.1595, 0.4837], ["Ti", 0.2116, 0.6542, 0.3137], ["O", 0.1674, 0.2304, 0.5401], ["O", 0.0997, 0.326, 0.6834], ["O", 0.8853, 0.2184, 0.5056], ["O", 0.331, 0.4151, 0.7427], ["Zn", 0.7751, 0.3799, 0.8384], ["O", 0.1921, 0.8164, 0.7464], ["O", 0.4631, 0.0059, 0.5425], ["Zn", 0.4699, 0.9662, 0.3289], ["Zn", 0.0653, 0.7894, 0.6083], ["O", 0.6068, 0.0817, 0.6715], ["O", 0.6913, 0.4587, 0.8739], ["Ti", 0.7457, 0.4036, 0.6279], ["Ti", 0.4872, 0.7183, 0.3414], ["Ti", 0.5329, 0.9323, 0.7104], ["Zn", 0.9628, 0.998, 0.6991], ["O", 0.703, 0.6948, 0.558], ["Zn", 0.289, 0.7119, 0.4363], ["O", 0.8058, 0.755, 0.4529], ["Ti", 0.7967, 0.9954, 0.3533], ["O", 0.4298, 0.8737, 0.4682], ["O", 0.6244, 0.9105, 0.3544], ["Zn", 0.4967, 0.5308, 0.7248], ["O", 0.7818, 0.9728, 0.4293], ["Zn", 0.4623, 0.2398, 0.6624], ["O", 0.682, 0.6521, 0.238], ["Zn", 0.7152, 0.8902, 0.8558], ["Zn", 0.1273, 0.6112, 0.5244], ["Zn", 0.0808, 0.8057, 0.2904], ["O", 0.8808, 0.4208, 0.3156], ["O", 0.8585, 0.0124, 0.2855], ["N", 0.2761, 0.0351, 0.4836], ["O", 0.8525, 0.9082, 0.64], ["N", 0.8834, 0.3635, 0.6422], ["N", 0.6429, 0.3401, 0.6843], ["O", 0.3633, 0.8647, 0.6745], ["O", 0.6127, 0.8449, 0.4952], ["Ti", 0.5836, 0.5688, 0.6003], ["O", 0.3565, 0.085, 0.7058], ["Zn", 0.1935, 0.4307, 0.4459], ["O", 0.8055, 0.8019, 0.8537], ["Zn", 0.964, 0.4954, 0.7548], ["N", 0.7206, 0.2866, 0.5646], ["N", 0.4158, 0.548, 0.3286], ["Ti", 0.2578, 0.937, 0.6801], ["O", 0.4226, 0.4999, 0.8649], ["N", 0.3824, 0.7836, 0.3148], ["O", 0.8704, 0.8274, 0.7397], ["O", 0.9194, 0.9755, 0.5205], ["Zn", 0.3102, 0.7201, 0.6261], ["Ti", 0.011, 0.5384, 0.6316], ["O", 0.1359, 0.7244, 0.4716], ["Zn", 0.2657, 0.4189, 0.3034], ["Zn", 0.7311, 0.2308, 0.4845], ["Zn", 0.4987, 0.9297, 0.8252], ["O", 0.2447, 0.57, 0.4876], ["O", 0.6614, 0.6958, 0.3592], ["O", 0.0491, 0.9031, 0.4393], ["O", 0.8515, 0.0644, 0.8312], ["O", 0.1806, 0.56, 0.7788], ["O", 0.5541, 0.2136, 0.479], ["O", 0.0143, 0.4585, 0.5602], ["Zn", 0.3329, 0.0578, 0.5578], ["O", 0.2266, 0.5722, 0.8801], ["O", 0.9094, 0.179, 0.6077], ["Zn", 0.9657, 0.4146, 0.3783], ["O", 0.1488, 0.2418, 0.3038], ["Ti", 0.2614, 0.702, 0.7358], ["Zn", 0.3841, 0.5933, 0.5285], ["Zn", 0.1189, 0.8639, 0.5005], ["Zn", 0.9746, 0.9189, 0.8564], ["O", 0.0619, 0.3382, 0.4006], ["O", 0.6183, 0.0338, 0.7686], ["Zn", 0.2258, 0.1227, 0.2911], ["O", 0.148, 0.684, 0.596], ["Zn", 0.9846, 0.1901, 0.2759], ["Zn", 0.0084, 0.4539, 0.2625], ["O", 0.8664, 0.2924, 0.7413], ["Ti", 0.0111, 0.1898, 0.8517], ["O", 0.9718, 0.7774, 0.5472], ["Zn", 0.9234, 0.1899, 0.436], ["O", 0.0628, 0.8443, 0.6788], ["Ti", 0.9252, 0.948, 0.4513], ["O", 0.3999, 0.2204, 0.276], ["Zn", 0.6922, 0.1885, 0.3793], ["O", 0.2169, 0.1032, 0.3681], ["Zn", 0.2153, 0.4691, 0.7217], ["N", 0.6194, 0.5508, 0.7758], ["O", 0.0822, 0.0943, 0.8677], ["O", 0.1464, 0.8359, 0.3618], ["O", 0.9153, 0.631, 0.7599], ["O", 0.0929, 0.6625, 0.2736], ["O", 0.861, 0.6043, 0.3935], ["O", 0.4064, 0.0159, 0.8364], ["Ti", 0.4465, 0.4152, 0.4549], ["Zn", 0.6507, 0.7127, 0.4855], ["O", 0.4344, 0.3321, 0.5154], ["O", 0.3137, 0.6303, 0.6863], ["O", 0.6419, 0.4402, 0.3104], ["Zn", 0.1464, 0.2203, 0.3804], ["Ti", 0.1027, 0.4593, 0.8431], ["O", 0.3415, 0.2265, 0.8155], ["O", 0.0753, 0.5805, 0.6957], ["Zn", 0.7246, 0.4452, 0.4255], ["N", 0.1029, 0.9613, 0.2634], ["Ti", 0.5913, 0.9007, 0.4318], ["Ti", 0.008, 0.7906, 0.7451], ["O", 0.4108, 0.8091, 0.7658], ["Zn", 0.7626, 0.2386, 0.2799], ["Zn", 0.0437, 0.6859, 0.4059], ["Zn", 0.5921, 0.118, 0.5989], ["Ti", 0.8831, 0.2995, 0.5704], ["Ti", 0.5571, 0.2737, 0.2896], ["O", 0.5581, 0.4245, 0.4077], ["Zn", 0.228, 0.2554, 0.6996], ["Zn", 0.6741, 0.2199, 0.7251], ["Zn", 0.3183, 0.3718, 0.816], ["O", 0.6622, 0.3038, 0.2306], ["Zn", 0.868, 0.8525, 0.5744], ["Zn", 0.4691, 0.1848, 0.8113], ["O", 0.8795, 0.7244, 0.3073], ["Zn", 0.1784, 0.1001, 0.7977], ["O", 0.3504, 0.3015, 0.6487], ["O", 0.3847, 0.0079, 0.3973], ["Ti", 0.5184, 0.8887, 0.5401], ["O", 0.1274, 0.3227, 0.8123], ["Zn", 0.2526, 0.9192, 0.8076], ["Zn", 0.409, 0.6467, 0.8725], ["Zn", 0.3128, 0.322, 0.581], ["O", 0.7103, 0.473, 0.4987], ["Zn", 0.7552, 0.0007, 0.6382], ["O", 0.2313, 0.9537, 0.6113], ["Zn", 0.6539, 0.4352, 0.7438], ["O", 0.4128, 0.7403, 0.569], ["Zn", 0.7998, 0.1132, 0.7703], ["Ti", 0.4419, 0.0392, 0.4649], ["Ti", 0.5815, 0.3235, 0.535], ["O", 0.2811, 0.3334, 0.4331], ["O", 0.6382, 0.2916, 0.7895], ["O", 0.4228, 0.5113, 0.5821], ["O", 0.7999, 0.3374, 0.421], ["O", 0.6295, 0.4493, 0.5927], ["O", 0.9561, 0.4664, 0.8298], ["O", 0.8835, 0.573, 0.6265], ["Zn", 0.9379, 0.9133, 0.2868], ["O", 0.0426, 0.1191, 0.4394], ["Ti", 0.8148, 0.7353, 0.3764], ["O", 0.1778, 0.5051, 0.2827], ["O", 0.4885, 0.5703, 0.4761], ["N", 0.5944, 0.1475, 0.3174], ["O", 0.6045, 0.6192, 0.6667], ["O", 0.6209, 0.0673, 0.4391], ["O", 0.1437, 0.6039, 0.3813], ["O", 0.114, 0.1038, 0.7322], ["O", 0.9989, 0.3059, 0.8901], ["O", 0.7567, 0.2255, 0.8763], ["Zn", 0.8282, 0.5432, 0.3171], ["O", 0.9125, 0.2756, 0.2441], ["O", 0.086, 0.9019, 0.8071], ["Zn", 0.764, 0.7011, 0.7927], ["O", 0.4591, 0.734, 0.4099], ["O", 0.8984, 0.9118, 0.3681], ["N", 0.5401, 0.8276, 0.8698], ["Zn", 0.5431, 0.5063, 0.3429], ["O", 0.6471, 0.9847, 0.5826], ["O", 0.8425, 0.1585, 0.3626], ["Zn", 0.8236, 0.6401, 0.5164], ["Zn", 0.5691, 0.4989, 0.846], ["Ti", 0.9344, 0.2563, 0.6798], ["O", 0.4774, 0.2018, 0.5881], ["Zn", 0.9894, 0.1461, 0.5473], ["O", 0.8608, 0.0878, 0.7035], ["H", 0.6235, 0.2383, 0.2049], ["H", 0.7524, 0.6798, 0.2621], ["H", 0.6328, 0.5631, 0.2452], ["H", 0.1055, 0.9615, 0.2244], ["H", 0.5391, 0.8596, 0.9061], ["H", 0.7061, 0.2015, 0.9072], ["H", 0.7297, 0.5023, 0.9054], ["H", 0.8449, 0.2513, 0.887]]}, "structure_after_r2scan": {"lattice_angstrom": [[12.271, 0.0, 0.0], [-6.135, 10.627, 0.0], [0.0, 0.0, 25.987]], "sites_fractional": [["Mo", 0.1058, 0.6688, 0.0636], ["Te", 0.7752, 0.3372, 0.9951], ["Te", 0.7801, 0.3387, 0.1309], ["Mo", 0.2754, 0.9993, 0.0613], ["Te", 0.9401, 0.668, 0.9932], ["Te", 0.9394, 0.6694, 0.1332], ["Mo", 0.1076, 0.1695, 0.0612], ["Te", 0.7706, 0.8343, 0.9939], ["Te", 0.7745, 0.8345, 0.1339], ["Mo", 0.2727, 0.5001, 0.0637], ["Te", 0.9365, 0.1626, 0.9937], ["Te", 0.9431, 0.1665, 0.1325], ["Mo", 0.4369, 0.833, 0.064], ["Te", 0.1059, 0.5008, 0.9946], ["Te", 0.1047, 0.5, 0.1328], ["Mo", 0.4368, 0.3333, 0.0625], ["Te", 0.1058, 0.9986, 0.9929], ["Te", 0.1072, 0.0015, 0.1284], ["Mo", 0.6065, 0.6698, 0.0645], ["Te", 0.273, 0.3363, 0.992], ["Te", 0.2715, 0.3327, 0.1325], ["Mo", 0.774, 0.9997, 0.0644], ["Te", 0.4388, 0.667, 0.9954], ["Te", 0.4387, 0.6673, 0.1338], ["Mo", 0.6069, 0.1715, 0.0636], ["Te", 0.2728, 0.8313, 0.9928], ["Te", 0.2718, 0.8349, 0.1331], ["Mo", 0.7746, 0.504, 0.0633], ["Te", 0.4413, 0.1693, 0.9926], ["Te", 0.4364, 0.1667, 0.1314], ["Mo", 0.9365, 0.832, 0.0623], ["Te", 0.6053, 0.5032, 0.9951], ["Te", 0.6049, 0.4995, 0.1326], ["Mo", 0.9415, 0.3318, 0.0627], ["Te", 0.6065, 0.0025, 0.9963], ["Te", 0.6062, 0.0027, 0.1329], ["Zn", 0.7449, 0.7832, 0.6902], ["Ti", 0.2229, 0.9775, 0.4026], ["O", 0.6358, 0.8615, 0.6918], ["Zn", 0.2218, 0.1577, 0.4832], ["Ti", 0.2129, 0.6499, 0.3111], ["O", 0.1764, 0.2342, 0.5368], ["O", 0.1122, 0.328, 0.6836], ["O", 0.8944, 0.2174, 0.5055], ["O", 0.3465, 0.4169, 0.7413], ["Zn", 0.7915, 0.3828, 0.842], ["O", 0.208, 0.8159, 0.7465], ["O", 0.4746, 0.0046, 0.5408], ["Zn", 0.4766, 0.9625, 0.3277], ["Zn", 0.0788, 0.7896, 0.6088], ["O", 0.6215, 0.0822, 0.6715], ["O", 0.7125, 0.4663, 0.8778], ["Ti", 0.7536, 0.3994, 0.6289], ["Ti", 0.4922, 0.7184, 0.3384], ["Ti", 0.5486, 0.9336, 0.7107], ["Zn", 0.9764, 0.999, 0.6995], ["O", 0.7149, 0.6916, 0.5578], ["Zn", 0.2944, 0.7049, 0.4365], ["O", 0.8194, 0.7494, 0.4542], ["Ti", 0.8019, 0.9846, 0.3539], ["O", 0.4357, 0.8685, 0.4671], ["O", 0.6277, 0.903, 0.3529], ["Zn", 0.5133, 0.5359, 0.7263], ["O", 0.7789, 0.9525, 0.4288], ["Zn", 0.4712, 0.2367, 0.6624], ["O", 0.6555, 0.6883, 0.2452], ["Zn", 0.7335, 0.8824, 0.8544], ["Zn", 0.1378, 0.6099, 0.5261], ["Zn", 0.0938, 0.8121, 0.2905], ["O", 0.8914, 0.4176, 0.3127], ["O", 0.8621, 0.0033, 0.2862], ["N", 0.2872, 0.0345, 0.4834], ["O", 0.8665, 0.9077, 0.6402], ["N", 0.8916, 0.3597, 0.6433], ["N", 0.6504, 0.3365, 0.6856], ["O", 0.3804, 0.866, 0.6743], ["O", 0.6121, 0.8319, 0.4948], ["Ti", 0.5963, 0.568, 0.6008], ["O", 0.3682, 0.0827, 0.7073], ["Zn", 0.1989, 0.4223, 0.4496], ["O", 0.8289, 0.8002, 0.8536], ["Zn", 0.9751, 0.4957, 0.7574], ["N", 0.7309, 0.2847, 0.5648], ["N", 0.4369, 0.552, 0.319], ["Ti", 0.2732, 0.9357, 0.68], ["O", 0.4382, 0.5008, 0.8656], ["N", 0.3857, 0.7798, 0.3128], ["O", 0.8877, 0.8286, 0.7397], ["O", 0.9272, 0.9734, 0.5208], ["Zn", 0.3206, 0.7177, 0.6276], ["Ti", 0.0185, 0.5351, 0.6338], ["O", 0.1437, 0.7198, 0.472], ["Zn", 0.2775, 0.4212, 0.3009], ["Zn", 0.7404, 0.229, 0.4848], ["Zn", 0.518, 0.9316, 0.8262], ["O", 0.2532, 0.5659, 0.489], ["O", 0.6723, 0.6891, 0.3626], ["O", 0.061, 0.9062, 0.4413], ["O", 0.8708, 0.0624, 0.8298], ["O", 0.2013, 0.5644, 0.7813], ["O", 0.5654, 0.2112, 0.4785], ["O", 0.0232, 0.4581, 0.5619], ["Zn", 0.3454, 0.0575, 0.5574], ["O", 0.2431, 0.5701, 0.8829], ["O", 0.9211, 0.1775, 0.6077], ["Zn", 0.975, 0.4143, 0.3765], ["O", 0.1547, 0.2436, 0.3045], ["Ti", 0.2778, 0.7033, 0.7378], ["Zn", 0.3969, 0.593, 0.5285], ["Zn", 0.1297, 0.8617, 0.5007], ["Zn", 0.9943, 0.9264, 0.8545], ["O", 0.0724, 0.3407, 0.4008], ["O", 0.6336, 0.0375, 0.7688], ["Zn", 0.2281, 0.1217, 0.2928], ["O", 0.1573, 0.6809, 0.5985], ["Zn", 0.986, 0.1814, 0.2792], ["Zn", 0.0127, 0.4347, 0.2597], ["O", 0.8788, 0.2918, 0.742], ["Ti", 0.0302, 0.1918, 0.849], ["O", 0.984, 0.7749, 0.5481], ["Zn", 0.9328, 0.1933, 0.4358], ["O", 0.0789, 0.844, 0.6793], ["Ti", 0.9328, 0.9448, 0.4515], ["O", 0.4035, 0.2244, 0.2827], ["Zn", 0.7007, 0.1831, 0.3794], ["O", 0.2248, 0.1038, 0.3698], ["Zn", 0.2258, 0.4682, 0.7243], ["N", 0.6336, 0.5513, 0.7777], ["O", 0.1043, 0.1009, 0.8659], ["O", 0.1507, 0.8352, 0.3629], ["O", 0.9283, 0.6354, 0.7648], ["O", 0.1006, 0.6677, 0.2733], ["O", 0.8722, 0.5998, 0.3922], ["O", 0.4237, 0.0165, 0.8371], ["Ti", 0.4552, 0.4119, 0.4546], ["Zn", 0.663, 0.7094, 0.4848], ["O", 0.4428, 0.3277, 0.5151], ["O", 0.3249, 0.6294, 0.6877], ["O", 0.6547, 0.4351, 0.3117], ["Zn", 0.1522, 0.2198, 0.3805], ["Ti", 0.1198, 0.4597, 0.845], ["O", 0.3614, 0.231, 0.8152], ["O", 0.0826, 0.5756, 0.6982], ["Zn", 0.7342, 0.4422, 0.4245], ["N", 0.1081, 0.9629, 0.2632], ["Ti", 0.5943, 0.8918, 0.431], ["Ti", 0.0248, 0.7941, 0.7458], ["O", 0.4285, 0.8125, 0.7663], ["Zn", 0.7603, 0.2284, 0.2773], ["Zn", 0.0534, 0.6833, 0.4059], ["Zn", 0.6039, 0.1151, 0.5988], ["Ti", 0.8933, 0.2985, 0.5714], ["Ti", 0.5601, 0.2695, 0.2923], ["O", 0.5654, 0.4185, 0.4074], ["Zn", 0.2383, 0.2577, 0.6982], ["Zn", 0.6871, 0.2198, 0.7268], ["Zn", 0.3374, 0.3762, 0.815], ["O", 0.6449, 0.282, 0.229], ["Zn", 0.8789, 0.8499, 0.5744], ["Zn", 0.4877, 0.1868, 0.8141], ["O", 0.8834, 0.72, 0.3058], ["Zn", 0.2002, 0.1048, 0.7958], ["O", 0.3537, 0.2896, 0.6459], ["O", 0.392, 0.0045, 0.3969], ["Ti", 0.5271, 0.8846, 0.5399], ["O", 0.1462, 0.3283, 0.8106], ["Zn", 0.2708, 0.9211, 0.8073], ["Zn", 0.4256, 0.6484, 0.8734], ["Zn", 0.323, 0.3212, 0.5787], ["O", 0.7205, 0.47, 0.4984], ["Zn", 0.7673, 0.9986, 0.6379], ["O", 0.2455, 0.9528, 0.6114], ["Zn", 0.6609, 0.4308, 0.7451], ["O", 0.4182, 0.7372, 0.569], ["Zn", 0.8143, 0.1134, 0.7711], ["Ti", 0.4514, 0.0357, 0.4646], ["Ti", 0.5917, 0.3212, 0.5347], ["O", 0.2893, 0.3302, 0.4332], ["O", 0.656, 0.2953, 0.7923], ["O", 0.4354, 0.51, 0.582], ["O", 0.8094, 0.3336, 0.42], ["O", 0.6384, 0.4458, 0.5929], ["O", 0.9725, 0.4665, 0.8312], ["O", 0.8906, 0.5688, 0.6288], ["Zn", 0.9362, 0.8996, 0.2842], ["O", 0.043, 0.1153, 0.4378], ["Ti", 0.827, 0.7311, 0.3766], ["O", 0.1838, 0.5028, 0.2794], ["O", 0.4988, 0.5673, 0.4757], ["N", 0.6008, 0.1425, 0.3181], ["O", 0.6192, 0.6196, 0.6671], ["O", 0.6291, 0.0603, 0.439], ["O", 0.1508, 0.6017, 0.3795], ["O", 0.1254, 0.1087, 0.7332], ["O", 0.0204, 0.3066, 0.8895], ["O", 0.7786, 0.2258, 0.8758], ["Zn", 0.8416, 0.5424, 0.314], ["O", 0.9088, 0.2588, 0.2435], ["O", 0.106, 0.9079, 0.8056], ["Zn", 0.7907, 0.6925, 0.7934], ["O", 0.4609, 0.7249, 0.4073], ["O", 0.9081, 0.9071, 0.3686], ["N", 0.5606, 0.8285, 0.8694], ["Zn", 0.5538, 0.5022, 0.3429], ["O", 0.6555, 0.979, 0.5829], ["O", 0.8506, 0.1484, 0.3646], ["Zn", 0.8351, 0.6387, 0.5159], ["Zn", 0.5872, 0.5017, 0.8489], ["Ti", 0.9463, 0.2548, 0.6805], ["O", 0.4909, 0.1997, 0.5882], ["Zn", 0.9987, 0.1443, 0.5467], ["O", 0.873, 0.0869, 0.7034], ["H", 0.5968, 0.2094, 0.2072], ["H", 0.7184, 0.6796, 0.2647], ["H", 0.5754, 0.6325, 0.2622], ["H", 0.116, 0.9654, 0.2242], ["H", 0.5638, 0.8603, 0.9061], ["H", 0.7231, 0.1867, 0.9048], ["H", 0.7582, 0.5196, 0.9065], ["H", 0.8665, 0.2524, 0.8873]]}, "definitions": "The barrier for holes is the channel's valence edge less the insulator's, and that for electrons is the insulator's conduction edge less the channel's. By our own rule, the glass's valence edge passes over one filled level for every 20 anions, which in oxides usually puts it 0.2 to 0.7 eV under the highest, and with nitrogen can put it further. Its conduction edge passes over up to as many empty levels that are spread over fewer than ten atoms.", "run_times": ["r²SCAN and HSE06 on the channel in our DFT code, 2 runs (3 to 12 atoms): 17 to 235 s each on 16 vCPUs (AMD EPYC, Intel Xeon).", "melt, quench and vibrations of the glass with PET-MAD, 6 runs (127 atoms): 1,674 to 3,552 s each on 4 vCPUs (AMD EPYC, Intel Xeon).", "r²SCAN relaxation of the glass in our DFT code, 6 runs (127 atoms): 300 to 844 s each on 16 vCPUs (AMD EPYC, Intel Xeon).", "levels of the glass in our DFT code, once with HSE06 and twice with dielectric-dependent PBE0, 6 runs (127 atoms): 489 to 1,199 s each on 16 vCPUs (AMD EPYC, Intel Xeon).", "melt and quench of the film with PET-MAD, 16 runs (184 atoms): 2,825 to 3,711 s each on 4 vCPUs (AMD EPYC).", "relaxation of the sheet on the film with PET-MAD and D3, 16 runs (220 atoms): 609 to 1,200 s each on 4 vCPUs (AMD EPYC).", "r²SCAN+rVV10 relaxation of the stack in our DFT code, 16 runs (220 atoms): 137 to 630 s each on 16 vCPUs (AMD EPYC, Intel Xeon)."]}